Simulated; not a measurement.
{"reaction": "MoCl4 + SiH4 → MoHCl3 + SiH3Cl", "what": "Exchange of Cl in molybdenum tetrachloride with SiH4, giving the hydride and SiH3–Cl, in the gas", "about": "Each species is calculated as one uncharged molecule in vacuum, in its lowest form found, whatever its form in a real solid, liquid or vapour. Molecules are chosen to fill series, and some have never been made.", "series": ["Exchange of Cl in MCl4 with SiH4, giving the hydride and SiH3–Cl, in the gas", "Exchange of X in MoX4 with SiH4, giving the hydride and SiH3–X, in the gas", "Exchange of Cl in MoCl4 with a co-reactant, in the gas"], "method": {"program": "The DFT code, in Gaussian basis sets, with all electrons and scalar relativity (X2C).", "structures": "Shapes, conformers and spins were searched with the learned potential OrbMol-v2. The lowest few of each spin were then relaxed in PBE0-D3(BJ), which also gave the harmonic vibrations. That used x2c-TZVPPall on C and H, and the energies' basis on other atoms.", "energies": "Single points on those structures, each with a search for lower electronic states, in x2c-TZVPPall (quadruple zeta from K on) with added diffuse functions, and with no counterpoise correction. Open shells are unrestricted, and so is a singlet where that lowers it. Each species has the spin that is lowest in ωB97M-V, which is the main method. ωB97M(2) is a double hybrid. Its second-order term can fail badly for a partly filled d shell, above all in the first row.", "CCSD(T)": "On restricted Hartree–Fock orbitals, in x2c-TZVPPall, plus MP2's change on going to x2c-QZVPPall with added diffuse functions. Hf to Hg instead have cc-pwCVTZ-PP and cc-pwCVQZ-PP, with core potentials. The valence is correlated, with any shells just under it, and the rest is frozen. It isn't extrapolated to a complete basis.", "thermal_terms": "An ideal gas at 1 bar, of rigid rotors with PBE0-D3(BJ)'s unscaled harmonic vibrations. The entropy of modes under about 100 cm⁻¹ is damped by Grimme's formula. Only one conformer counts, so entropies and free energies of floppy molecules are rough. All the methods share these terms, and the spin–orbit shift.", "charges_and_bond_orders": "Intrinsic charges and spin populations come from the DFT code's own form of intrinsic atomic orbitals, and bond orders are Wiberg–Mayer indices in similar orbitals.", "spin_orbit_coupling": "Its shift is that of self-consistent two-component PBE0, in a triple-zeta basis with spin–orbit core potentials on heavy atoms. A light degenerate radical has its first-order lowering instead, and a free F, Cl or Br atom has its hydride's shift plus that lowering (an atom's from the DFT code's built-in PBE atom)."}, "check_against_measurements": "This reaction counts as unchecked, as the check had too few cases like it. On 30 measured exchange enthalpies (nearly all the mean, per ligand, of replacing all of a centre's halides, methyls or hydrides with HF or water), ωB97M-V is off by a mean of 5 kJ/mol (11%), and passes the marks that were set beforehand.", "check_of_the_search": "Of 139 random reactions that were searched again, with 2.5 times the effort and other random starts, 0 of 263 species and 2 of 32 saddles came out over 4 kJ/mol lower. The largest fall in a barrier was 41 kJ/mol (13%). The reaction enthalpies moved by a mean of 0.1 kJ/mol (0.04%). That leaves out 1 whose repeat hadn't ended.", "products_less_reactants": {"enthalpy_at_298_K_kJ_per_mol": {"ωB97M-V": 14.0, "PBE0-D3(BJ)": 24.1, "r²SCAN-D4": 31.0, "ωB97M(2)": 25.4, "CCSD(T)": 15.1}, "agreement": "The 5 values agree on its sign. They span 17 kJ/mol, or 122% of ωB97M-V's.", "its_parts_kJ_per_mol": {"ωB97M-V electronic energy": 15.4, "spin–orbit shift": 0.1, "PBE0-D3(BJ) zero-point energy": 0.8, "heating to 298 K": -2.3}, "PBE0-D3(BJ)_entropy_at_298_K_J_per_mol_K": 28, "ωB97M-V_Gibbs_energy_at_1_bar_kJ_per_mol": {"298 K": 6, "500 K": -1, "700 K": -8}, "D3(BJ)_dispersion's_part_of_PBE0's_value_kJ_per_mol": 3.3}, "barrier": {"path": "One step, in the reactant's spin, in which one molecule of silane passes a hydrogen to the centre and takes the ligand, through a four-membered ring. No other mechanism was searched, and one may be faster. Oxidative addition followed by reductive elimination, a common path on a centre with d electrons to spare, wasn't searched.", "search": "It's the lowest found in 16 tries with the learned potential OrbMol-v2, refined in PBE0-D3(BJ). It was followed downhill to both sides in PBE0-D3(BJ) too.", "check_against_measurements": "This kind of step is unchecked, as the check had no such case. A check on 9 measured activation energies (of β-hydride elimination from alkyls of B, Al and Ga, and of the decay of SiH4, Si2H6 and GeH4) missed its marks, as only 5 gave a saddle in PBE0. With ωB97M-V added for such saddles, 9 of the same cases give one, and ωB97M-V is off by a mean of 10 kJ/mol (6.3%), and most on Si2H6, whose saddle lies under its products. Its changes between like molecules are 83% off, and too few are clear for a verdict.", "from_the_separate_reactants_to_the_saddle_without_tunnelling": {"enthalpy_at_298_K_kJ_per_mol": {"ωB97M-V": 94.3, "PBE0-D3(BJ)": 85.8, "r²SCAN-D4": 92.8, "ωB97M(2)": 96.4, "CCSD(T)": 95.4}, "agreement": "The 5 values agree on its sign. They span 11 kJ/mol, or 11% of ωB97M-V's.", "its_parts_kJ_per_mol": {"ωB97M-V electronic energy": 91.4, "spin–orbit shift": 0.0, "PBE0-D3(BJ) zero-point energy": 6.3, "heating to 298 K": -3.4}, "PBE0-D3(BJ)_entropy_at_298_K_J_per_mol_K": -131, "ωB97M-V_Gibbs_energy_at_1_bar_kJ_per_mol": {"298 K": 133, "500 K": 160, "700 K": 187}, "D3(BJ)_dispersion's_part_of_PBE0's_value_kJ_per_mol": -17.4}, "saddle_in_PBE0-D3(BJ)": {"imaginary_wavenumber_cm⁻¹": 198, "breaking": [{"bond": "Si–H", "length_Å": 1.7, "order": 0.42}, {"bond": "Mo–Cl", "length_Å": 2.471, "order": 0.49}], "forming": [{"bond": "Mo–H", "length_Å": 1.745, "order": 0.47}, {"bond": "Cl–Si", "length_Å": 2.459, "order": 0.35}], "moving_hydrogen's_intrinsic_charge_e": -0.12, "centre's_intrinsic_charge_e": 1.06, "atoms_Å": "Mo 0.000 0.000 0.000; Cl 0.201 0.951 -2.022; Cl -1.686 0.437 1.403; Cl 1.770 0.949 1.037; Cl -1.503 -1.691 -0.994; Si 0.808 -2.427 -1.397; H 0.928 -1.478 0.007; H 2.295 -2.282 -1.340; H 0.476 -2.199 -2.815; H 0.466 -3.727 -0.793"}}, "rates": {"method": "Transition-state theory for this one path, with no tunnelling or recrossing, for a free precursor molecule in 100 Pa of the co-reactant. It's capped where the step or its reverse would outrun the collisions of hard spheres 5 Å across. Oxidative addition followed by reductive elimination, a common path on a centre with d electrons to spare, wasn't searched. It's the forward rate alone, in the high-pressure limit, so a small molecule at a reactor's pressure can be far slower, and a surface far faster. The rates aren't checked against measurements, and an error of 10 kJ/mol changes one 8-fold at 300 °C. The methods share their entropies, whose error can be tenfold too, and isn't in the spread.", "200 °C": {"log10_of_the_rate_per_s": {"ωB97M-V": -7.3, "PBE0-D3(BJ)": -6.4, "r²SCAN-D4": -7.1, "ωB97M(2)": -7.5, "CCSD(T)": -7.4}, "spread_across_methods_in_powers_of_ten": 1.2, "in_ωB97M-V": {"set_by": "the saddle", "ΔH_kJ_per_mol": 95, "log10_of_the_prefactor_of_exp(−ΔH/RT)_per_s": 3.2}}, "300 °C": {"log10_of_the_rate_per_s": {"ωB97M-V": -5.4, "PBE0-D3(BJ)": -4.6, "r²SCAN-D4": -5.3, "ωB97M(2)": -5.6, "CCSD(T)": -5.5}, "spread_across_methods_in_powers_of_ten": 1.0, "in_ωB97M-V": {"set_by": "the saddle", "ΔH_kJ_per_mol": 96, "log10_of_the_prefactor_of_exp(−ΔH/RT)_per_s": 3.3}}, "400 °C": {"log10_of_the_rate_per_s": {"ωB97M-V": -4.1, "PBE0-D3(BJ)": -3.4, "r²SCAN-D4": -3.9, "ωB97M(2)": -4.2, "CCSD(T)": -4.1}, "spread_across_methods_in_powers_of_ten": 0.8, "in_ωB97M-V": {"set_by": "the saddle", "ΔH_kJ_per_mol": 96, "log10_of_the_prefactor_of_exp(−ΔH/RT)_per_s": 3.4}}}, "species": [{"species": "MoCl4", "name": "molybdenum tetrachloride", "formula": "Cl4Mo", "spin": "triplet", "⟨S²⟩_in_ωB97M-V": 2.01, "spins_tried": ["singlet", "triplet"], "electronic_energies_of_other_low_spins_over_this_one_kJ_per_mol": {"broken-symmetry singlet (a mixture of spins, with ⟨S²⟩ = 1.00 in ωB97M-V)": {"ωB97M-V": 30.9, "PBE0-D3(BJ)": 34.4, "r²SCAN-D4": 39.8, "ωB97M(2)": 31.2}}, "starts_relaxed": {"by the learned potential": 22, "by DFT, until clearly higher": 10}, "in_PBE0-D3(BJ)": {"bonds_to_the_centre": [{"ligand": "Cl", "count": 4, "distances_Å": {"Mo–Cl": 2.228}, "bond_order": 1.01, "relaxed_force_constant_N_per_m": 279, "ligand's_intrinsic_charge_e": -0.28}], "angles_degrees": {"Cl–Mo–Cl": [109, 110]}, "centre's_charge_e": {"intrinsic": 1.14, "Bader": 1.87}, "centre's_intrinsic_spin_population": 1.71, "dipole_moment_D": 0.0, "highest_filled_level_eV": -7.31, "orbital_gap_eV": 3.83, "zero_point_energy_kJ_per_mol": 13.1, "entropy_at_298_K_J_per_mol_K": 372, "strongest_harmonic_infrared_bands_[cm⁻¹,km/mol]": [[439, 296]], "atoms_Å": "Mo 0.000 0.000 0.000; Cl -0.144 1.817 -1.281; Cl -1.178 0.308 1.866; Cl 2.133 -0.372 0.525; Cl -0.811 -1.754 -1.109"}}, {"species": "SiH4", "name": "silane", "formula": "H4Si", "smiles": "[SiH4]", "spin": "singlet"}, {"species": "MoHCl3", "name": "trichlorohydridomolybdenum", "formula": "HCl3Mo", "spin": "triplet", "⟨S²⟩_in_ωB97M-V": 2.013, "spins_tried": ["singlet", "triplet"], "electronic_energies_of_other_low_spins_over_this_one_kJ_per_mol": {"broken-symmetry singlet (a mixture of spins, with ⟨S²⟩ = 1.00 in ωB97M-V)": {"ωB97M-V": 35.6, "PBE0-D3(BJ)": 36.5, "r²SCAN-D4": 38.0, "ωB97M(2)": 34.9}}, "starts_relaxed": {"by the learned potential": 22, "by DFT, until clearly higher": 10}, "in_PBE0-D3(BJ)": {"bonds_to_the_centre": [{"ligand": "H", "count": 1, "distances_Å": {"Mo–H": 1.649}, "bond_order": 0.9, "relaxed_force_constant_N_per_m": 235, "ligand's_intrinsic_charge_e": -0.1}, {"ligand": "Cl", "count": 3, "distances_Å": {"Mo–Cl": 2.226}, "bond_order": 1.01, "relaxed_force_constant_N_per_m": 276, "ligand's_intrinsic_charge_e": -0.3}], "angles_degrees": {"Cl–Mo–Cl": [118], "Cl–Mo–H": [98]}, "centre's_charge_e": {"intrinsic": 1.0, "Bader": 1.71}, "centre's_intrinsic_spin_population": 1.91, "dipole_moment_D": 0.4, "highest_filled_level_eV": -7.33, "orbital_gap_eV": 3.93, "zero_point_energy_kJ_per_mol": 26.8, "entropy_at_298_K_J_per_mol_K": 354, "strongest_harmonic_infrared_bands_[cm⁻¹,km/mol]": [[393, 2], [420, 12], [467, 238], [2017, 45]], "atoms_Å": "Mo 0.000 0.000 0.000; H -0.163 1.026 -1.281; Cl 1.378 1.246 1.227; Cl 0.857 -1.734 -1.103; Cl -2.143 -0.092 0.598"}}, {"species": "SiH3Cl", "name": "chlorosilane", "formula": "H3ClSi", "spin": "singlet", "starts_relaxed": {"by the learned potential": 16, "by DFT, until clearly higher": 3}, "in_PBE0-D3(BJ)": {"bonds_to_the_centre": [{"ligand": "H", "count": 3, "distances_Å": {"Si–H": 1.48}, "bond_order": 0.94, "relaxed_force_constant_N_per_m": 290, "ligand's_intrinsic_charge_e": -0.12}, {"ligand": "Cl", "count": 1, "distances_Å": {"Si–Cl": 2.055}, "bond_order": 0.91, "relaxed_force_constant_N_per_m": 284, "ligand's_intrinsic_charge_e": -0.34}], "angles_degrees": {"Cl–Si–H": [108], "H–Si–H": [110]}, "centre's_charge_e": {"intrinsic": 0.7, "Bader": 2.76}, "dipole_moment_D": 1.29, "highest_filled_level_eV": -9.04, "orbital_gap_eV": 8.58, "zero_point_energy_kJ_per_mol": 68.4, "entropy_at_298_K_J_per_mol_K": 251, "strongest_harmonic_infrared_bands_[cm⁻¹,km/mol]": [[548, 68], [654, 44], [940, 341], [2242, 52], [2255, 182]], "atoms_Å": "Si 0.000 0.000 0.000; H 1.077 -0.801 -0.624; H 0.398 1.422 0.091; H -0.330 -0.532 1.341; Cl -1.676 -0.131 -1.182"}}], "run_times": ["search over shapes, conformers and spins, with the learned potential OrbMol-v2, 4 runs (5 atoms): 10 to 20 s each on 4 vCPUs (AMD EPYC, Intel Xeon).", "PBE0-D3(BJ) relaxations and vibrations, in the DFT code, 4 runs (5 atoms): 10 to 2,318 s each on 4 vCPUs (AMD EPYC).", "single points in four functionals, with PBE0's charges and bond orders, in the DFT code, 6 runs (5 atoms): 12 to 194 s each on 4 vCPUs (AMD EPYC).", "PBE0 single points without and with spin–orbit coupling, in the DFT code, 5 runs (5 to 10 atoms): 2 to 113 s each on 4 vCPUs (AMD EPYC).", "CCSD(T) in a triple-zeta basis, and MP2 in a quadruple-zeta one, in the DFT code, 2 runs (5 atoms): 159 to 303 s each on 8 vCPUs (AMD EPYC).", "CCSD(T) in a triple-zeta basis, and MP2 in a quadruple-zeta one, in the DFT code, 2 runs (5 atoms): 5 to 6 s each on 4 vCPUs (AMD EPYC).", "search for the saddle point, with the learned potential OrbMol-v2 (10 atoms): 90 s on 4 vCPUs (AMD EPYC).", "PBE0-D3(BJ) saddle search and vibrations, in the DFT code (10 atoms): 1,059 s on 8 vCPUs (AMD EPYC).", "single points in four functionals, with PBE0's charges and bond orders, in the DFT code (10 atoms): 143 s on 8 vCPUs (AMD EPYC).", "CCSD(T) in a triple-zeta basis, and MP2 in a quadruple-zeta one, in the DFT code (10 atoms): 766 s on 16 vCPUs (AMD EPYC)."]}